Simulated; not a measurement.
{"formula": "Cu2InAlTe4", "space_group": "I-4", "property": "point defect", "of": {"defect": "Cu vacancy", "site": ["Cu", "2c", 0, 0.5, 0.25]}, "method": {"name": "HSE06 supercell at one k-point, with the atoms held where r²SCAN+rVV10 left them after a search in PBEsol, and corrected for its size", "program": "VASP 6.6.1, with our DFT code for the band gap and the permittivities, and pydefect 0.10.1 for the correction", "known_error": "This sort of defect wasn't checked systematically, but donors' levels deeper than 0.1 eV were 0.3 eV from measured ones on average, and anion vacancies' 0.5 eV."}, "notes": ["Charges from +1 to −1 were calculated, in a supercell of 48 atoms whose images lie 11.4 Å apart. There, at one mean-value k-point, away from Γ, VASP relaxed seven defect structures with PBEsol, and then, with r²SCAN+rVV10, the best at each charge that the defect held. A relaxation stops, often at its first step in the second functional, once it is predicted to gain under 4 meV more in the first or 8 meV in the second, and that gain is counted. One that runs out of steps may have up to 50 meV left. The size correction (after Kumagai and Oba) uses a static permittivity of 11.6 to 11.9 by axis. Of two sites it is on the one that is lowest at a charge of −1, by 0.01 eV in PBEsol. Its other charges were started only there, and on another site its levels may differ.", "A shallow level's depth isn't the hybrid's own, since the model takes its mass and permittivity from the study in r²SCAN.", "The remaining notes are on the crystal's structure and ground state.", "r²SCAN+rVV10 puts Cu's and Ag's filled d levels too high, so such a compound's gap is typically 0.6 to 1.1 eV too narrow, and can close.", "With spin–orbit coupling a gap in r²SCAN+rVV10 is usually too narrow, so it needn't be nearer the real one than the gap without."], "caution": "Some of these results are doubtful; see the notes after them.", "structure": {"cell": {"a": 6.106, "c": 12.182}, "sites": [["Cu", "2a", 0, 0, 0], ["Cu", "2c", 0, 0.5, 0.25], ["In", "2b", 0, 0, 0.5], ["Al", "2d", 0, 0.5, 0.75], ["Te", "8g", 0.2286, 0.2372, 0.1303]], "relaxed_in": "r²SCAN+rVV10", "starting_structure": "a calculated one, made by putting other elements into a structure from the Materials Project or the Crystallography Open Database and relaxing it with the learned potential PET-OMat"}, "values": {"host_band_gap_eV": 1.55, "stable_charges": [0, -1], "transition_levels": [{"charges": "0/-1", "above_valence_band_eV": 0.05, "below_conduction_band_eV": 1.5, "kind": "shallow acceptor"}]}, "ground_state": {"method": "r²SCAN+rVV10", "program": "our DFT code", "energy_above_hull_meV_per_atom": 2, "magnetic_order": "none"}, "notes_on_the_results": {"notes": ["VASP then ran HSE06 on two of the defect's structures and on the perfect cell, with the atoms held. Those are the states that were stable in r²SCAN or might become so, and the hybrid hasn't tested any other charge. The valence-band top is the perfect cell's highest level, moved by r²SCAN's step from its k-point to the true top, and the gap of 1.5 eV is HSE06's by our DFT code. These values leave out spin–orbit coupling, which narrows the ground state's gap by 0.18 eV.", "As the Fermi level rises through the gap, the defect's charge goes from 0 to −1. (0/−1) is shallow: no deeper state of its hole was found, and a hydrogen-like model with a calculated band mass of 0.51 free-electron masses binds it by roughly 0.051 eV. No positive state was found to be stable in the gap.", "Counting from the valence-band top, the study from r²SCAN+rVV10's energies, in the same gap, has (0/−1) shallow, about 0.051 eV from the valence-band top by a hydrogen-like model.", "At a charge of −1, its 4 nearest Te (at first 2.58 Å away) move about 0.1 Å inwards.", "In HSE06 some of the charge is in a band at a charge of 0, so that state is left out.", "These further numbers aren't settled. A state at a charge of 0 isn't counted, since some of the charge is in a band. If it is counted, then by HSE06's own states, at 0 and −1, (0/−1) lies 0.10 eV above the valence-band top. The energy of so spread a hole depends on the cell. At its one k-point, the perfect crystal's highest filled level lies 0.12 eV below the valence-band top, and the hole gains up to 0.10 eV by exchange with itself."]}, "run_times": {"this_property": ["Our DFT code, r²SCAN single point, 2 runs (8 atoms): 8 s (4×4×4 k-mesh) and 15 s (200 k-points) on 4 vCPUs (AMD EPYC).", "Our DFT code, r²SCAN single point with band energies, 3 runs (8 atoms): from 12 s (4×4×4 k-mesh, bands at 23 k-points) to 22 s (4×4×4 k-mesh, bands at 62 k-points) on 4 vCPUs (AMD EPYC), summing to 46 s.", "Our DFT code, HSE06 single point with band energies (8 atoms, 75 k-points, bands at 2 k-points): 67 s on 16 vCPUs (AMD EPYC).", "Our DFT code, r²SCAN DFPT Γ-point phonons, permittivity and Born charges with their ground state (8 atoms, 5×5×5 k-mesh, 7×7×7 k-mesh for the density and further k-points of its own for the field's response): 89 s on 16 vCPUs (AMD EPYC).", "pydefect, finite-size charge corrections, 7 runs: 2 to 3 s each on 4 vCPUs, summing to 15 s.", "Its runs, timed or not, include those on the perfect crystal, and the semilocal search for the defect's structures."]}}